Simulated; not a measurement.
{"formula": "Au6Zn12Sn", "space_group": "R-3m", "property": "electric field gradients and quadrupole couplings", "method": {"name": "r²SCAN", "program": "dft", "known_error": "These runs use's own PAW data, which differ from the ground state's."}, "notes": ["The gradients are for atoms at rest. Vzz is the tensor's principal value of largest size. A coupling is the size of eQVzz/h, for the isotope's tabulated quadrupole moment Q (Stone, IAEA, INDC(NDS)-0833, 2021). A site's number counts its element's sites in the structure's order.", "Spin–orbit coupling is left out, which can move the gradients at and beside Au and Sn. In our tests it moved some heavy elements' by next to nothing, and Bi's in Bi₂Se₃ by over half."], "caution": "Some of these results are doubtful; see the notes after them.", "values": {"sites": {"Au": {"Vzz_1e21_V_per_m2": 7.16, "asymmetry": 0.39, "Vzz_axis": "at 71° to its shortest bond (to Zn)", "isotope": "197Au", "quadrupole_coupling_size_MHz": 94.7, "highest_NQR_line_MHz": 48.5}, "Zn1": {"Vzz_1e21_V_per_m2": 3.94, "asymmetry": 0.78, "isotope": "67Zn", "quadrupole_coupling_size_MHz": 11.6, "highest_NQR_line_MHz": 3.19}, "Zn2": {"Vzz_1e21_V_per_m2": 3.81, "asymmetry": 0.13, "isotope": "67Zn", "quadrupole_coupling_size_MHz": 11.2, "highest_NQR_line_MHz": 3.36}, "Sn": {"Vzz_1e21_V_per_m2": -24.2, "asymmetry": 0.0}}}, "structure": {"cell": {"a": 11.532, "c": 8.573}, "sites": [["Au", "18h", 0.1344, 0.8656, 0.0762], ["Zn", "18f", 0.3879, 0, 0], ["Zn", "18h", 0.0857, 0.9143, 0.7788], ["Sn", "3b", 0, 0, 0.5]], "relaxed_in": "r²SCAN", "starting_structure": "a calculated one from the Alexandria database"}, "ground_state": {"method": "r²SCAN", "program": "dft", "energy_above_hull_meV_per_atom": 69, "magnetic_order": "none"}, "notes_on_the_results": {"notes": ["At Au, a coarser mesh of k-points changes the gradient by 7%.", "By Löwdin's projections in the DFT code, Au's d orbitals hold 9.77 electrons, and dxy + dx²−y² − (dxz + dyz)/2 − dz² is −0.02, with z along the axis of Vzz. These counts move charge from anions to cations, so they compare only between sites with like neighbours, and to about 0.03 electron. A positive imbalance makes Vzz more positive, but uneven p orbitals, which aren't counted, often outweigh it.", "The gradient at Au is less sure than the known error says. Those of linear gold(I) were 11 to 38% too small, and those of square-planar gold(III) up to 1.9 mm/s off, most of all where the measured one is near zero.", "At Zn1, Zn2 and Sn, a coarser mesh of k-points may change the gradient by up to a quarter, or by 0.04 × 10²¹ V/m² where it is small."]}, "run_times": {"this_property": ["r²SCAN single point with electric field gradients (19 atoms, 9×9×9 k-mesh): 96 s on 4 vCPUs (Intel Xeon).", "r²SCAN single point with electric field gradients on a coarser k-mesh as a check (19 atoms, 7×7×7 k-mesh): 65 s on 4 vCPUs (Intel Xeon).", "r²SCAN single point (19 atoms, 7×7×7 k-mesh): 11 s on 16 vCPUs (AMD EPYC).", "Together these used 14 vCPU-minutes."]}}